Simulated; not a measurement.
{"formula": "PbTe", "space_group": "Fm-3m", "property": "point defect", "of": {"defect": "I on Te's site"}, "method": {"name": "HSE06 supercell at one k-point, with the atoms held where r²SCAN+rVV10 left them after a search in PBEsol, and corrected for its size", "program": "VASP 6.6.1, with our DFT code for the band gap and the permittivities, and pydefect 0.10.1 for the correction", "known_error": "Twenty donors' levels were 0.13 eV from measured ones on average, but the eight deeper than 0.1 eV were 0.3 off and the worst 1.2."}, "notes": ["Charges from +1 to −1 were calculated, in a supercell of 54 atoms whose images lie 13.8 Å apart. There, at one mean-value k-point, away from Γ, VASP relaxed seven defect structures with PBEsol, and then, with r²SCAN+rVV10, the best at each charge that the defect held. A relaxation stops, often at its first step in the second functional, once it is predicted to gain under 4 meV more in the first or 8 meV in the second, and that gain is counted. One that runs out of steps may have up to 50 meV left. The size correction (after Kumagai and Oba) uses a static permittivity of over 200.", "Only the nearest neighbours are listed, so longer bonds may be left out.", "A shallow level's depth isn't the hybrid's own, since the model takes its mass and permittivity from the study in r²SCAN.", "The remaining notes are on the crystal's structure and ground state.", "The ground state's two gaps alone don't show whether spin–orbit coupling has inverted the bands.", "Without spin–orbit coupling, the gap in r²SCAN+rVV10 of a compound of Pb, Bi or Po can be far wider than the real one, as it is in PbTe and Bi₂Te₃.", "With spin–orbit coupling a gap in r²SCAN+rVV10 is usually too narrow, unless the bands are inverted, so it needn't be nearer the real one than the gap without."], "caution": "Some of these results are doubtful; see the notes after them.", "structure": {"cell": {"a": 6.49}, "sites": [["Pb", "4a", 0, 0, 0], ["Te", "4b", 0.5, 0.5, 0.5]], "relaxed_in": "r²SCAN+rVV10", "starting_structure": "a calculated one from the Materials Project"}, "values": {"host_band_gap_eV": 1.15, "stable_charges": [1, 0], "transition_levels": [{"charges": "+1/0", "above_valence_band_eV": 1.15, "below_conduction_band_eV": 0.0, "kind": "shallow donor"}]}, "ground_state": {"method": "r²SCAN+rVV10", "program": "our DFT code", "energy_above_hull_meV_per_atom": 0, "magnetic_order": "none"}, "repeats": [{"of": "the study of a defect in HSE06", "report": ["Our DFT code repeated one HSE06 run for each charge that counts, on the structure that was picked from VASP's runs, with its own PAW files. Counting from the valence-band top, it has (+1/0) shallow, under 0.01 eV from the conduction-band bottom by a hydrogen-like model (shallow, under 0.01 eV from the conduction-band bottom by a hydrogen-like model). VASP's values are in brackets. Any hydrogen-like estimate comes from our DFT code's own mass. The gap, the step from the supercell's k-point to the true valence-band top and the permittivity weren't repeated. Our DFT code's orbitals weren't examined, so VASP's runs decide which states count. A shallow level is a hydrogen-like estimate, and the search for a deeper state wasn't repeated.", "VASP finds no acceptor level, and the states that our DFT code repeated give none.", "The repeat doesn't remove any doubt that the notes give."], "run_times": {"this_calculation": ["Our DFT code, HSE06 single point, 2 runs (54 atoms, 1 k-point): 1.8 min and 2.5 min (charged cell) on 16 vCPUs (AMD EPYC).", "pydefect, finite-size charge corrections: 2 s on 4 vCPUs (AMD EPYC).", "Our DFT code, r²SCAN+rVV10 single point with band energies (2 atoms, 7×7×7 k-mesh, bands at 26 k-points): 4 s on 4 vCPUs (AMD EPYC).", "Together these used 68 vCPU-minutes."]}}], "notes_on_the_results": {"notes": ["VASP then ran HSE06 on two of the defect's structures and on the perfect cell, with the atoms held. Those are the states that were stable in r²SCAN or might become so, and the hybrid hasn't tested any other charge. The valence-band top is the perfect cell's highest level, moved by r²SCAN's step from its k-point to the true top, and the gap of 1.1 eV is HSE06's by our DFT code. These values leave out spin–orbit coupling, which narrows the ground state's gap by 0.93 eV.", "As the Fermi level rises through the gap, the defect's charge goes from +1 to 0. (+1/0) is shallow: no deeper state of its electron was found, and a hydrogen-like model with a calculated band mass of 0.18 free-electron masses binds it by under 0.01 eV. No negative state was found to be stable in the gap.", "Counting from the valence-band top, the study from r²SCAN+rVV10's energies, in the same gap, has (+1/0) shallow, under 0.01 eV from the conduction-band bottom by a hydrogen-like model.", "At a charge of +1, it has 6 Pb at 3.40 Å, where Te had 6 Pb at 3.25 Å.", "In HSE06 some of the charge is in a band at a charge of 0, so that state is left out.", "At a charge of −1 the extra electrons spread widely from each of the search's usual starting structures that settled in PBEsol, whose conduction band lies too low. So three distorted starting structures were relaxed again at a k-point where that band lies 0.48 eV higher. None gave a settled structure with those electrons localised in the gap. A DX centre isn't ruled out.", "These further numbers aren't settled. A state at a charge of 0 isn't counted, since some of the charge is in a band. If it is counted, then by HSE06's own states, at +1 and 0, (+1/0) lies 0.14 eV inside the conduction band. The energy of so spread an electron depends on the cell. At its one k-point, the perfect crystal's lowest empty level lies 0.28 eV above the conduction-band bottom, and the electron gains up to 0.07 eV by exchange with itself.", "The remaining notes are on the crystal's structure and ground state.", "The crystal's relaxation began in space group Pnma with 8 atoms in the primitive cell, and ended within 0.03 Å of the higher symmetry of space group Fm-3m."]}, "run_times": {"this_property": ["Our DFT code, r²SCAN single point, 2 runs (2 atoms): 5 s (5×5×5 k-mesh) and 5 s (8×8×8 k-mesh) on 4 vCPUs (AMD EPYC).", "Our DFT code, r²SCAN single point with band energies, 3 runs (2 atoms): from 5 s (7×7×7 k-mesh, bands at 4 k-points) to 6 s (5×5×5 k-mesh, bands at 13 k-points) on 4 vCPUs (AMD EPYC), summing to 17 s.", "Our DFT code, HSE06 single point with band energies (2 atoms, 6×6×6 k-mesh, bands at 1 k-point): 8 s on 16 vCPUs (AMD EPYC).", "Our DFT code, r²SCAN DFPT Γ-point phonons, permittivity and Born charges with their ground state (2 atoms, 7×7×7 k-mesh, 11×11×11 k-mesh for the density and further k-points of its own for the field's response): 56 s on 4 vCPUs (AMD EPYC).", "Our DFT code, r²SCAN DFPT Γ-point phonons with their ground state (2 atoms, 11×11×11 k-mesh): 16 s on 4 vCPUs (AMD EPYC).", "pydefect, finite-size charge corrections, 7 runs: 1 to 3 s each on 4 vCPUs (AMD EPYC), summing to 15 s.", "Its runs, timed or not, include those on the perfect crystal, and the semilocal search for the defect's structures."]}}